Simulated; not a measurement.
{"formula": "C8H20N2O9", "space_group": "C2/c", "property": "spin–orbit splittings at the band edges", "method": {"name": "r²SCAN with spin–orbit coupling", "program": "dft", "known_error": "In our tests on 11 semiconductors with no atom heavier than tellurium, r²SCAN's split-off energies were typically 5% under the measured ones (in Carrier and Wei, arXiv:cond-mat/0403409), while its gaps are usually too narrow, and its spin splittings have had only one test against measurement (Sakano et al., arXiv:1205.3005)."}, "notes": ["The bands, and so the gap, were made self-consistent with spin–orbit coupling, with no atom moved.", "The crystal has an inversion, which with time reversal keeps every level twofold, so no band's spins are split.", "Coordinates of k are in the reciprocal axes of the conventional cell.", "The remaining notes are on the crystal's structure and ground state.", "In a crystal of molecules, the gap in r²SCAN+rVV10 was typically 35 to 45% narrower than by G₀W₀ in our tests."], "values": {"r²SCAN_gap_without_the_coupling_eV": 3.84, "r²SCAN_gap_with_the_coupling_eV": 3.85, "valence_top_at": "near k = (0.17, 0.5, −0.08)", "conduction_bottom_at": "zone-boundary point k = (1, 0, 0)", "valence_spin_splitting_meV": 0, "valence_spin_splitting_coefficient_α_eV_Å": 0, "conduction_spin_splitting_meV": 0, "conduction_spin_splitting_coefficient_α_eV_Å": 0}, "structure": {"cell": {"a": 17.53, "b": 5.638, "c": 14.059, "beta": 102.13}, "sites": [["C", "8f", 0.08, 0.0141, 0.0838], ["C", "8f", 0.0862, 0.2369, 0.5416], ["C", "8f", 0.179, 0.3281, 0.8478], ["C", "8f", 0.2282, 0.1064, 0.8709], ["H", "8f", 0.0286, 0.263, 0.2144], ["H", "8f", 0.0604, 0.4197, 0.8165], ["H", "8f", 0.0762, 0.4319, 0.0697], ["H", "8f", 0.0807, 0.1537, 0.7755], ["H", "8f", 0.0837, 0.1931, 0.8963], ["H", "8f", 0.1871, 0.4119, 0.7806], ["H", "8f", 0.1916, 0.4586, 0.9061], ["H", "8f", 0.213, -0.0235, 0.8123], ["H", "8f", 0.2184, 0.0233, 0.9375], ["H", "8f", 0.2101, 0.3499, 0.1194], ["O", "4e", 0, 0.3687, 0.25], ["O", "8f", 0.0764, 0.0338, 0.1711], ["O", "8f", 0.0744, 0.4052, 0.6016], ["O", "8f", 0.0795, 0.1826, 0.0249], ["O", "8f", 0.1007, 0.2664, 0.4617], ["N", "8f", 0.0948, 0.2685, 0.8337]], "relaxed_in": "r²SCAN+rVV10", "starting_structure": "a measured one from the Crystallography Open Database"}, "ground_state": {"method": "r²SCAN+rVV10", "program": "dft", "energy_above_hull_meV_per_atom": 104, "magnetic_order": "none"}, "notes_on_the_results": {"notes": ["Without the coupling, neither edge is a threefold level that lies clear of the other bands, so no split-off energy is given."]}, "run_times": {"this_property": ["r²SCAN single point, 2 runs (78 atoms): 9 s (16 k-points) and 12 s (81 k-points) on 16 vCPUs.", "r²SCAN single point with band energies, 2 runs (78 atoms, 16 k-points): 17 s (bands at 53 k-points) and 30 s (bands at 40 k-points) on 16 vCPUs.", "r²SCAN+SOC single point with band energies (78 atoms, 16 k-points, with a search for the band edges over many further k-points): 22 s on 16 vCPUs (AMD EPYC).", "Together these used 24 vCPU-minutes."]}}